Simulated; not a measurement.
{"fragment": "RhCl(CO)2", "formula": "RhC2O2Cl", "covered_by": "Rh*, 32 in the cell, or 20.2 a nm²", "face": "MnP-type RhSi(011)", "about": "Part of a network of reactions for the thermal atomic layer deposition of RhSi on itself. The slab was cut from the crystal at rev-vdW-DF2's lattice (a = 5.570, b = 3.107, c = 6.393 Å), and is 7.0 Å thick, with its lowest 50% of atoms held and Si outermost. In rev-vdW-DF2 it had the lowest surface energy of 38 endings of 9 low-index faces that aren't polar, each in its smallest cell, at chemical potentials midway between those of the film's equilibria with its two neighbouring solids. In rev-vdW-DF2's tests of this slab with Cl, CO and an adatom, a finer k-mesh than the energies' moved an energy of adsorption by up to 0.02 eV (1.2%), and more held layers by 0.05 eV (3.8%), where the percentages are of those energies' mean size. The film is taken to be this form of the crystal, though it may grow in another, or be amorphous.", "method": "Plane-wave PAW DFT in our DFT code. rev-vdW-DF2 made the structures and vibrations, from starts that learned potentials proposed, and r²SCAN+rVV10, optB88-vdW and RPBE are single points on those structures. optB88-vdW is close kin to rev-vdW-DF2, so their agreement shows little. RPBE has no dispersion, so it binds large fragments too weakly, to the slab and to each other. A star marks what is adsorbed. Energies are electronic, with no zero-point energy unless they say so. PET-MAD ran with D3 dispersion. The slab is Rh48Si48, with its lowest 48 atoms held, in a cell of 1.58 nm² by 27.5 Å, with a dipole correction. Its k-mesh is 2×2 shifted for structures and 2×2 shifted for energies, which are extrapolated from a Gaussian smearing of 0.2 eV. Each energy had a search for lower electronic states. rev-vdW-DF2's also tested for a magnet, and the other methods have spin only where it found one. In a bond or a structure the slab's atoms are marked (s) and the layer's (l), and z is from the slab's highest atom under the layer alone. Atoms count as bonded within 1.22 times the sum of their covalent radii plus 0.1 Å, and hollows of different stacking aren't told apart. Wavenumbers are with the slab held still, so by the reduced mass the stretch of a bond to one of its atoms is too low, by up to about half where that atom is much the lighter. The layer is held still too, so the stretch of a heavy atom's bond to one of its light atoms can be several times too low. The layer serves as the surface. Its atoms stay near their places in the lowest arrangement found in which all touch the slab, and none of the slab's moves by over about 1.8 Å. Each energy is taken against that layer alone. Whatever the equation names is added to the whole layer. Whether such a layer would form, or last at a process's temperature, isn't tested here.", "the_layer_alone_in_rev-vdW-DF2": {"copies_by_their_bonds": {"Rh to 4 Rh and 2 Si": 8, "Rh to 1 Rh and 2 Si": 8, "Rh to 1 Si": 8, "Rh to 1 Rh and 1 Si": 8}, "contacts_of_bonding_length_between_copies": {"Rh–Rh": 96}, "it_rebuilds_the_face": "It moves atoms of the slab by up to about 0.8 Å."}, "known_errors": ["Against 9 binding energies of H, O and small molecules on Ru, Rh and Ir, derived from measurements, the mean absolute error was 0.33 eV (29% of the mean size) in rev-vdW-DF2, 0.49 (43%) in r²SCAN+rVV10, 0.33 (29%) in optB88-vdW and 0.29 (25%) in RPBE. In rev-vdW-DF2, all of them were too strong. RPBE's error is mostly that of NH₃ and two alkanes, which it binds too weakly or not at all. In rev-vdW-DF2, 7 differences between them of over 0.2 eV (0.61 on average) were 25% off, and 100% had the right sign. So rev-vdW-DF2 missed our pass mark (0.2 eV and 25%, with differences under 50% off and 85% right in sign). Trends between faces are barely tested. No measured case had a halogen, a precursor or a large ligand, or was on Mo or a compound.", "In all 26 whole reactions that were checked against tabulated enthalpies (of metal halides, carbonyls and RuO₄), all four methods put the way from the gaseous precursor to the film too far uphill, by a mean 1.6 to 1.9 eV a molecule (47% to 57% of the mean size). Their spread doesn't show this error, and how it's shared among the steps is unknown.", "That check is of clean faces. Among spectators only two values were checked, water's binding among O on Ru and CO's barrier to burning among O on Rh (with 0.44 of a layer, against the measured 0.5), and the mean absolute error was 0.18 eV (20% of the mean size) in rev-vdW-DF2, 0.33 (37%) in r²SCAN+rVV10, 0.18 (21%) in optB88-vdW and 0.27 (30%) in RPBE. These are too few for a pass.", "A lower arrangement may exist. A fragment that is no step's reactant has seldom had such a start.", "Of 161 random states and tops on covered faces, a search twice as long from another seed found one lower by over 0.1 eV for 29 (18%), by 1.12 eV at most, and only a higher one for 25. It found one for 1 of the 2 that had none.", "In 14 random cases with no spin in the narrower cells, VASP's r²SCAN+rVV10 gave the saddles' heights over their two ends within 0.008 eV of this program's on average (1.0% of their mean size), and 0.04 eV at worst."], "search": "The learned potential PET-MAD relaxed 112 starts, and then 96 changes to the lowest. The starts brought the free molecule down onto the layer, and as that could bond its centre to the surface, 72 more were docked. Another learned potential relaxed the lowest again, with more starts. DFT relaxed 5 of the proposed structures.", "reaction": "RhCl(CO)2(g) → RhCl(CO)2*", "its_energy_eV": {"covered": {"rev-vdW-DF2": -4.84, "r²SCAN+rVV10": -5.37, "optB88-vdW": -4.86, "RPBE": -3.17, "range": "2.20 eV, 48% of their mean size (0.53 eV without RPBE)", "signs": "agree"}}, "in_rev-vdW-DF2": {"bonded": "Rh to 6 Rh; C to 2 Rh; C to 1 Rh; Cl to 2 Rh", "bonds_to_the_slab_Å": {"Rh1–Rh(l)": [2.66, 2.7, 2.72, 2.73, 2.76, 2.88], "C2–Rh(l)": [2.05, 2.15], "C4–Rh(l)": [1.98], "Cl6–Rh(l)": [2.45, 2.46]}, "own_bonds_Å": {"Rh1–C2": 2.1, "C2–O3": 1.19, "Rh1–C4": 2.02, "C4–O5": 1.18, "Rh1–Cl6": 2.71}, "bader_charge_e": -0.75, "bader_charges_e": {"Rh1": 0.26, "C2": 0.71, "O3": -1.06, "C4": 0.83, "O5": -1.07, "Cl6": -0.41}, "work_function_eV": {"the_layer_alone": 5.11, "with_it": 5.6}, "wavenumbers_cm-1": "49 72 95 112 128 141 148 177 191 204 297 306 338 350 373 384 1710 1812", "structure_Å": "Rh1 0.00 0.00 2.94; C2 0.94 -1.81 3.43; O3 1.08 -2.31 4.50; C4 0.94 1.48 3.95; O5 0.89 1.91 5.05; Cl6 -2.47 -0.09 4.05; Rh(l) 1.97 1.77 2.29; Rh(l) -0.52 2.12 1.32; Rh(l) 0.71 -0.11 0.28; Rh(l) 0.37 -2.52 1.59; Rh(l) -1.88 -0.21 1.08; Rh(l) 2.46 -0.86 2.24; Rh(l) -3.31 -1.82 2.54; Rh(l) -2.82 1.82 2.54"}, "notes": ["So that value says nothing of the layer's effect, and isn't given."], "doubts": ["Some of these results are doubtful; see the notes after them."], "notes_on_the_results": {"doubts": ["RhCl(CO)2* moves distant atoms of the slab or the layer by up to 0.52 Å, so its energy may include a change of the face itself.", "In rev-vdW-DF2 1 of 5 starts of RhCl(CO)2* didn't stay as they were. The lowest of those became Rh(CO)2* + Cl*, 0.03 eV below the given state, which may be short-lived.", "On PET-MAD 19 of 112 starts of RhCl(CO)2* broke up, so it may split as it lands. Its state is only the lowest that stayed whole."]}, "run_times": ["a search for a fragment's layers with the learned potential PET-MAD (132 atoms): 3,037 s on 16 vCPUs (AMD EPYC).", "anneals by molecular dynamics, and relaxations with a learned potential, and not DFT (128 atoms): 124 s on one shared H100.", "relaxations with a learned potential, and not DFT, 2 runs (128 to 134 atoms): 2 to 46 s each on one shared H100.", "rev-vdW-DF2 relaxation of a slab in our DFT code, 10 runs (128 to 134 atoms): 225 to 947 s each on 16 vCPUs (AMD EPYC, Intel Xeon).", "rev-vdW-DF2 single point on a slab in our DFT code, with a search for lower electronic states, 4 runs (128 to 134 atoms): 83 to 653 s each on 16 vCPUs (AMD EPYC, Intel Xeon).", "a search for a fragment's poses with the learned potential PET-MAD (134 atoms): 1,797 s on 16 vCPUs (AMD EPYC).", "r²SCAN+rVV10 single point on a slab in our DFT code, with a search for lower electronic states, 2 runs (128 to 134 atoms): 228 to 442 s each on 16 vCPUs (AMD EPYC, Intel Xeon).", "optB88-vdW single point on a slab in our DFT code, with a search for lower electronic states, 2 runs (128 to 134 atoms): 60 to 99 s each on 16 vCPUs (AMD EPYC, Intel Xeon).", "RPBE single point on a slab in our DFT code, with a search for lower electronic states, 2 runs (128 to 134 atoms): 64 to 65 s each on 16 vCPUs (AMD EPYC, Intel Xeon).", "rev-vdW-DF2 force constants of an adsorbate by finite differences in our DFT code (134 atoms): 1,979 s on 16 vCPUs (Intel Xeon)."]}